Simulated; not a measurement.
{"formula": "BiGaTeO6", "space_group": "P312", "property": "point defect", "of": {"defect": "Te on Ga's site"}, "method": {"name": "HSE06 supercell at one k-point, with the atoms held where r²SCAN left them after a search in PBEsol, and corrected for its size", "program": "VASP 6.6.1, with our DFT code for the band gap and the permittivities, and pydefect 0.10.1 for the correction", "known_error": "This sort of defect wasn't checked systematically, but donors' levels deeper than 0.1 eV were 0.3 eV from measured ones on average, and anion vacancies' 0.5 eV."}, "notes": ["Charges from +3 to +1 were calculated, in a supercell of 72 atoms whose images lie 10.0 Å apart. There, at one mean-value k-point, away from Γ, VASP relaxed ten defect structures with PBEsol, and then, with r²SCAN, the best at each charge that the defect held. A relaxation stops, often at its first step in the second functional, once it is predicted to gain under 4 meV more in the first or 8 meV in the second, and that gain is counted. One that runs out of steps may have up to 50 meV left. The size correction (after Kumagai and Oba) uses a static permittivity of 22 to 29 by axis.", "Only the nearest neighbours are listed, so longer bonds may be left out.", "In such a compound of Bi, HSE06's gap may be too wide as well as too narrow, and the levels' depths err with it.", "The remaining notes are on the crystal's structure and ground state.", "With spin–orbit coupling a gap in r²SCAN is usually too narrow, so it needn't be nearer the real one than the gap without."], "caution": "Some of these results are doubtful; see the notes after them.", "values": {"host_band_gap_eV": 3.58, "stable_charges": null, "transition_levels": [{"charges": "+3/+1", "above_valence_band_eV": 1.69, "below_conduction_band_eV": 1.9}, {"charges": "+1/0", "above_valence_band_eV": null, "below_conduction_band_eV": null}]}, "structure": {"cell": {"a": 5.163, "c": 5.01}, "sites": [["Bi", "1a", 0, 0, 0], ["Ga", "1d", "1/3", "2/3", 0.5], ["Te", "1f", "2/3", "1/3", 0.5], ["O", "6l", 0.3741, 0.0073, 0.2854]], "relaxed_in": "r²SCAN", "starting_structure": "a calculated one from the Open Quantum Materials Database"}, "ground_state": {"method": "r²SCAN", "program": "our DFT code", "energy_above_hull_meV_per_atom": 0, "magnetic_order": "none"}, "notes_on_the_results": {"notes": ["VASP then ran HSE06 on three of the defect's structures and on the perfect cell, with the atoms held. Those are the states that were stable in r²SCAN or might become so, and the hybrid hasn't tested any other charge. The valence-band top is the perfect cell's highest level, moved by r²SCAN's step from its k-point to the true top, and the gap of 3.6 eV is HSE06's by our DFT code. These values leave out spin–orbit coupling, which narrows the ground state's gap by 0.53 eV.", "The study in r²SCAN has these doubts. No charge more negative than +1 was calculated. The defect may rearrange again to take more carriers, so which of those are stable isn't known. The hybrid ran only on its structures, so a level beside a charge of 0 isn't settled here either.", "As the Fermi level rises through the gap, the defect's charge seems to go from +3 to +1, then 0. (+3/+1) lies 1.69 eV above the valence-band top and 1.90 eV below the conduction-band bottom. It takes more than one electron at once (negative U), and there the charge +2 lies 0.55 eV higher. (+1/0) isn't settled: at a charge of 0, its electron might trap itself in so polar a crystal, and no distortion that would trap it was calculated. It isn't known whether the defect can turn negative.", "Counting from the valence-band top, the study from r²SCAN's energies, in the same gap, has (+3/+1) at 1.69 eV; (+1/0) not settled. Not all of that study's levels are settled.", "At a charge of +3, it has 6 O at 1.93 Å, where Ga had 6 O at 1.98 Å. At a charge of +1, it has 6 O at 2.02 to 2.27 Å, where Ga had 6 O at 1.98 Å, and lies 0.3 Å off the site.", "The remaining notes are on the crystal's structure and ground state.", "Without spin–orbit coupling, a wide gap in r²SCAN of an oxide of Bi is typically within about 10% of the measured edge of absorption."]}, "run_times": {"this_property": ["Our DFT code, r²SCAN single point (9 atoms, 96 k-points): 7 s on 4 vCPUs (AMD EPYC).", "Our DFT code, HSE06 single point with band energies (9 atoms, 96 k-points, bands at 3 k-points): 39 s on 16 vCPUs (AMD EPYC).", "Our DFT code, r²SCAN single point with band energies (9 atoms, 6×6×6 k-mesh, bands at 4 k-points): 10 s on 4 vCPUs (AMD EPYC).", "Our DFT code, r²SCAN DFPT Γ-point phonons, permittivity and Born charges with their ground state (9 atoms, 96 k-points, further k-points of its own for the field's response): 17 s on 16 vCPUs (AMD EPYC).", "pydefect, finite-size charge corrections, 16 runs: 2 to 3 s each on 4 vCPUs, summing to 39 s.", "Its runs, timed or not, include those on the perfect crystal, and the semilocal search for the defect's structures."]}}